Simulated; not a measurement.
{"film": "amorphous In–Ga oxide (In:Ga = 1:2)", "defect": "one added H", "method": "Plane-wave PAW DFT in VASP 6.6.1, with the potentials In_d, Ga_d_GW, Zn, O and H, at 450 eV, in a periodic amorphous cell of about 72 metal atoms, made self-consistent at the one k-point (¼, ¼, ¼). Each run begins with a rough one in PBEsol, which in a charged cell gives a BRMIX warning, as it starts from neutral atoms. Every run is a single point at a structure that r²SCAN relaxed in our DFT code, in a cell that a learned potential had quenched. A defect's structure is a minimum from a search about one site. It needn't be the lowest there, nor its charge the stable one. The cell has one defect for about 100 O, and a uniform background cancels any charge. Its O are matched to the perfect film's by the least movement, which also names any vacant site, and a distance from the defect is from the nearest of that site and its H. r²SCAN and LAK are meta-GGAs, and HSE06 is a screened hybrid. A quadrupole coupling, as NMR sees it, is C_Q = eQV_zz/h, where V_zz is the largest principal value in size of the electric field gradient at the nucleus, with the atoms at rest and no spin. η is that tensor's asymmetry, from 0 to 1, and near 1 the sign of C_Q means little. Q is 2.85783 for ²H, −25.58 for ¹⁷O, 772 for ¹¹⁵In, 107 for ⁷¹Ga and 122 for ⁶⁷Zn, in mb (Pyykkö, Mol. Phys. 116, 1328, 2018), the last good to 8%. The cores are frozen, so their polarisation is left out. The atoms described are any H, any hydroxyl's O, the nearest metal to any H on metal and, where electrons are trapped, the nearby metal or pair of metals whose spheres gain most s electrons in r²SCAN. Beside an H, those must also match the metals that hold the electrons in our DFT code. If that leaves no O or no metal, the most changed one is added, which is that within 4 Å whose 1s level the defect moves most, up or down. In, Ga and Zn count as bonded to O within 2.65, 2.35 and 2.5 Å, and to H within 2.45, 2.2 and 2.25, and H to O within 1.3.", "film's_making": "The film is modelled by 8 cubic, periodic and stoichiometric cells of 180 atoms, with no surface and no hydrogen of their own. A learned potential cooled each from a melt, at 10 K/ps from 1,900 to 700 K, at no pressure. r²SCAN relaxed the cells to zero pressure, though a cube keeps a shear stress of about 1 GPa, and aged them: it put a vacancy (neutral, and +2) or a proton at each O, or a hydride beside each metal atom, relaxed, undid that and relaxed again, and kept any form that was over 0.04 eV lower with no O–O or metal–metal bond. A wider search can still find lower ones. A sputtered or ALD film isn't made so, and its structure may differ.", "known_errors": "Against PySCF's r²SCAN with all electrons in 11 small molecules, the gradients at In, Ga and Zn were on average 10 to 12% too small with the usual potentials, and 2 to 4% with semicore ones, which free the next s and p shells. With either they were about 4% too small at O, and 3% too large at H. In four cells of amorphous InGaZnO₄, semicore potentials raised In's by 10%, Ga's by 9% and Zn's by 4%. No value here is corrected for that. In five defects' cells with the usual potentials, a cutoff of 600 eV or four k-points moved an element's in r²SCAN by under 1% on average. No larger cell was tried, and no second code has repeated a film.", "lab_check": "Against seven measured couplings of Zn, Ga and O in crystalline oxides and hydroxides, r²SCAN's median miss was 20%, which misses our bar of 15%, LAK's 20% and HSE06's 18%. r²SCAN's were 20 to 26% too small at three Ga, 43% at the one Zn, and up to 17% too large at three O. With semicore potentials, which we tried afterwards, its median miss was 18%. We found none at In or H, or in a film.", "series": "Quadrupole couplings: added H atoms in amorphous In–Ga oxide (In:Ga = 1:2)", "cell": {"name": "cell 8, site 72", "atoms_with_no_defect": "In24 Ga48 O108", "side_Å": 13.18, "film's_density_g/cm³": 5.82}, "charge": "−1", "hydrogen_is": "a hydroxyl", "atoms_within_4_Å_of_the_defect_or_described_below,_by_their_numbers_in_this_cell,_xyz_in_Å": "H 180: 0.00 0.00 0.00; O 168: -0.90 0.40 0.19; O 132: 1.37 -0.95 -0.02; Ga 40: -2.10 -1.10 -0.11; In 22: -0.57 0.88 2.40; Ga 68: 0.64 -2.33 1.13; O 99: -0.22 -1.24 2.45; O 160: 0.51 2.45 1.29; Ga 69: -0.11 2.81 -0.42; O 170: -1.06 -2.70 0.19; Ga 32: 2.48 -1.16 -1.47; O 72: 0.62 2.35 -2.07; O 174: -2.46 -0.97 -1.87; Ga 42: 0.57 0.73 -3.12; O 154: 1.86 0.55 2.66; O 176: 2.43 0.35 -2.51; In 23: 3.24 -0.68 1.40; O 164: -2.94 -1.53 1.50; Ga 60: 2.32 2.31 1.80; Ga 52: -0.08 -1.66 -3.43; O 121: -1.86 3.35 -0.40; O 98: -2.56 1.96 2.13; O 89: -3.88 0.64 0.18; O 145: 2.36 -2.46 2.01; O 124: 3.63 1.34 0.92; Ga 24: -3.17 2.40 0.39", "about_this_form": ["Its H is bonded as at charge +1, and metals nearby trap the two further electrons. Except in Ga-rich films with no In, such forms nearly always lie over their site's form at +1 in HSE06, even with the Fermi level at the conduction edge.", "The film doesn't go back once this defect is undone, so its changes include a lasting rearrangement."], "nuclei": [{"nucleus": "²H of atom 180", "is": "a hydroxyl's H", "neighbours_(and_how_many_O_each_metal_has)": "nearest O at 1.003 and 1.67 Å; its O has Ga at 1.93 Å (4 O), In at 2.28 Å (7 O)", "C_Q_MHz": {"r²SCAN": 0.186, "LAK": 0.184, "HSE06": 0.187}, "η": {"r²SCAN": 0.05, "LAK": 0.05, "HSE06": 0.05}}, {"nucleus": "¹⁷O of atom 168", "is": "a hydroxyl's O", "neighbours_(and_how_many_O_each_metal_has)": "Ga at 1.93 Å (4 O), In at 2.28 Å (7 O); H at 1.003 Å", "from_the_defect_Å": 1.0, "in_the_perfect_film": "Ga at 1.84 Å (4 O), Ga at 2.02 Å (5 O), In at 2.22 Å (6 O)", "moved_from_there_Å": 0.52, "in_the_perfect_film_in_r²SCAN": {"C_Q_MHz": 4.51, "η": 0.58}, "C_Q_MHz": {"r²SCAN": -4.33, "LAK": -4.6, "HSE06": -4.34}, "η": {"r²SCAN": 0.84, "LAK": 0.73, "HSE06": 0.87}}, {"nucleus": "⁷¹Ga of atom 52", "is": "a metal with a share of the trapped electrons", "neighbours": "O at 1.87, 1.92 and 1.95 Å; nearest metal Ga at 2.49 Å", "from_the_defect_Å": 3.81, "in_the_perfect_film": "O at 1.81, 1.81, 1.85 and 1.86 Å; nearest metal In at 3.00 Å", "moved_from_there_Å": 0.49, "s_electrons_gained_in_r²SCAN": 0.12, "in_the_perfect_film_in_r²SCAN": {"C_Q_MHz": 13.9, "η": 0.37}, "C_Q_MHz": {"r²SCAN": -30.9, "LAK": -32.5, "HSE06": -32.2}, "η": {"r²SCAN": 0.42, "LAK": 0.4, "HSE06": 0.41}}, {"nucleus": "⁷¹Ga of atom 42", "is": "a metal with a share of the trapped electrons", "neighbours": "O at 1.92, 1.94, 2.00 and 2.04 Å; nearest metal Ga at 2.49 Å", "from_the_defect_Å": 3.25, "in_the_perfect_film": "O at 1.85, 1.87, 1.93, 1.96 and 2.04 Å; nearest metal Ga at 3.05 Å", "moved_from_there_Å": 0.24, "s_electrons_gained_in_r²SCAN": 0.07, "in_the_perfect_film_in_r²SCAN": {"C_Q_MHz": -12.4, "η": 0.47}, "C_Q_MHz": {"r²SCAN": -13.3, "LAK": -14.7, "HSE06": -14.1}, "η": {"r²SCAN": 0.26, "LAK": 0.21, "HSE06": 0.24}}], "other_atoms_within_4_Å": {"columns": "the atom (and its neighbours), its distance from the defect in Å, C_Q in MHz in the perfect film in r²SCAN, the same here in r²SCAN, LAK and HSE06, and η here in r²SCAN", "rows": ["O 132 (InGa2) 1.67 -3.64 -3.87 -3.64 -3.99 0.32", "Ga 40 (4 O) 2.37 22.1 -29.0 -29.2 -30.1 0.26", "In 22 (7 O, was 6 O) 2.62 -169 -119 -119 -125 0.65", "Ga 68 (5 O) 2.67 14.8 20.2 20.5 20.6 0.34", "O 99 (InGa2) 2.75 5.84 5.18 4.86 5.36 0.26", "O 160 (InGa2) 2.81 3.65 4.65 4.36 4.86 0.57", "Ga 69 (4 O, was 5 O) 2.84 12.4 22.8 23.1 23.5 0.21", "O 170 (Ga3, was Ga4) 2.91 2.71 4.77 4.60 4.86 0.31", "Ga 32 (4 O, was 5 O) 3.11 19.1 15.5 15.7 16.2 0.18", "O 72 (InGa2) 3.20 5.95 6.39 6.01 6.61 0.27", "O 174 (Ga2) 3.24 4.67 -5.91 -5.64 -6.12 0.67", "O 154 (In2Ga2) 3.29 -2.99 -3.44 -3.33 -3.52 0.62", "O 176 (Ga3) 3.51 5.39 5.77 5.36 5.96 0.40", "In 23 (6 O) 3.59 167 -181 -181 -188 0.84", "O 164 (InGa2, was Ga3) 3.64 5.63 -4.47 -4.37 -4.52 0.70", "Ga 60 (5 O) 3.73 -10.0 -7.5 -7.6 -7.9 0.65", "O 121 (InGa2) 3.85 4.69 5.18 4.83 5.41 0.52", "O 98 (In3Ga) 3.86 2.39 3.25 3.09 3.35 0.39", "O 89 (InGa2) 3.93 5.30 3.01 2.87 3.14 0.78", "O 145 (In2Ga2) 3.95 1.29 -1.53 -1.40 -1.63 0.88", "O 124 (InGa2) 3.98 5.01 4.89 4.40 5.18 0.48", "Ga 24 (4 O) 3.99 -26.7 22.9 23.0 23.6 0.83"]}, "run_times": ["r²SCAN ground state, with core levels and field gradients, in VASP, 2 runs (180 to 181 atoms): 473 to 852 s each on 16 vCPUs (AMD EPYC, Intel Xeon).", "LAK ground state, with core levels and field gradients, in VASP (181 atoms): 1,246 s on 16 vCPUs (AMD EPYC).", "HSE06 ground state, with core levels and field gradients, in VASP (181 atoms): 2,206 s on 16 vCPUs (Intel Xeon)."]}